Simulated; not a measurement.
{"formula": "RbCu2VS4", "space_group": "Ama2", "property": "the gap and the moments in HISS, a hybrid with two range separations", "method": {"name": "a middle-range hybrid, starting from the crystal as relaxed in r²SCAN", "program": "dft", "run_in": "HISS", "in_general": "HISS has exact exchange only at middle range (Lucero et al., 2012). Spin–orbit coupling and zero-point motion are left out. Allowing for those, in our tests it usually beat HSE06 in main-group semiconductors above 1.5 eV (tetrahedral ones mostly within 0.3), copper and silver halides, and wide-gap ionic crystals, though there it stays too narrow. Narrower gaps were too wide, and transition-metal oxides' by up to 3 eV. The DFT code gives the levels and the moments, and our own scripts find the band edges among them.", "caveats": ["The authors of HISS fitted its three parameters partly to the band gaps of a small set of solids, and this crystal may have been among them."]}, "notes": ["The DFT code calculated the crystal as relaxed in r²SCAN, with no atom moved, in HISS, which has exact exchange only at middle range, on PBE: at most 36%, where two electrons are 0.8 Å apart, and none where they meet or are far apart."], "values": {"band_gap_by_HISS_in_eV": 2.49, "excess_of_the_least_direct_gap_over_the_band_gap_by_HISS_in_eV": 0.06}, "structure": {"cell": {"a": 7.404, "b": 18.397, "c": 5.391}, "sites": [["Rb", "4b", 0.25, 0.1826, 0], ["Cu", "4a", 0, 0, 0.2629], ["Cu", "4b", 0.25, 0.396, 0.2464], ["V", "4b", 0.25, 0.3934, 0.7468], ["S", "4b", 0.25, 0.2991, 0.5096], ["S", "4b", 0.25, 0.4927, 0.5137], ["S", "8c", 0.0095, 0.3942, 0.9814]], "relaxed_in": "r²SCAN", "starting_structure": "a measured one from the Crystallography Open Database"}, "notes_on_the_results": {"notes": ["Band gap (HISS): 2.49 eV, indirect, from the zone-boundary point k = (0, 0.5, 0.5) to the zone-boundary point k = (0.5, 0, 0). The least direct gap is 2.55 eV, at the zone-boundary point k = (0, 0.5, 0.5). r²SCAN's own gap is 1.28 eV, from the zone-boundary point k = (0, 0.5, 0.5) to Γ, and its least direct gap is 1.39 eV. Here k is in the reciprocal axes of the conventional cell."]}, "run_times": {"this_calculation": ["HISS single point with band energies (16 atoms, 48 k-points, bands at 1 k-point): 3.6 min on 16 vCPUs (Intel Xeon)."]}}